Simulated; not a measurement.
{"formula": "Ca2Ir4SnGe3", "space_group": "P-4m2", "property": "Mössbauer parameters", "of": {"nucleus": "193Ir"}, "method": {"name": "r²SCAN", "program": "dft", "known_error": "These runs use's own PAW data, which differ from the ground state's."}, "notes": ["Spin–orbit coupling is left out, which can move the gradients at and beside Ir and Sn. In our tests it moved some heavy elements' by next to nothing, and Bi's in Bi₂Se₃ by over half."], "structure": {"cell": {"a": 4.227, "c": 10.482}, "sites": [["Ca", "2g", 0, 0.5, 0.2386], ["Ir", "1a", 0, 0, 0], ["Ir", "1b", 0.5, 0.5, 0], ["Ir", "2g", 0, 0.5, 0.6417], ["Sn", "1c", 0.5, 0.5, 0.5], ["Ge", "1d", 0, 0, 0.5], ["Ge", "2g", 0, 0.5, 0.8756]], "relaxed_in": "r²SCAN", "starting_structure": "a calculated one from the Alexandria database"}, "values": {"sites": {"Ir1": {"isomer_shift_mm_per_s": -0.46, "quadrupole_splitting_mm_per_s": 2.25, "Vzz_1e21_V_per_m2": 14.6, "asymmetry": 0, "Vzz_axis": "along c"}, "Ir2": {"isomer_shift_mm_per_s": -0.47, "quadrupole_splitting_mm_per_s": 2.2, "Vzz_1e21_V_per_m2": 14.3, "asymmetry": 0, "Vzz_axis": "along c"}, "Ir3": {"isomer_shift_mm_per_s": 0.67, "quadrupole_splitting_mm_per_s": -2.52, "Vzz_1e21_V_per_m2": -16.3, "asymmetry": 0.13, "Vzz_axis": "along c (towards a neighbouring Ge)"}}, "mean_isomer_shift_mm_per_s": 0.1}, "ground_state": {"method": "r²SCAN", "program": "dft", "energy_above_hull_meV_per_atom": 47, "magnetic_order": "none"}, "notes_on_the_results": {"notes": ["The parameters are for atoms at rest. Velocities are for the γ ray of 73 keV. The splitting has the sign of eQVzz, for the ground level's tabulated quadrupole moment Q of +751 mb (Stone, IAEA, INDC(NDS)-0833, 2021). A site's number counts its element's sites in the structure's order.", "By Löwdin's projections in the DFT code, Ir1's d orbitals hold 8.14 electrons, and dxy + dx²−y² − (dxz + dyz)/2 − dz² is −0.26, with z along the axis of Vzz; Ir2's d orbitals hold 8.14 electrons, and dxy + dx²−y² − (dxz + dyz)/2 − dz² is −0.26, with z along the axis of Vzz; Ir3's d orbitals hold 8.24 electrons, and dxy + dx²−y² − (dxz + dyz)/2 − dz² is +0.08, with z along the axis of Vzz. These counts move charge from anions to cations, so they compare only between sites with like neighbours, and to about 0.03 electron. A positive imbalance makes Vzz more positive, but uneven p orbitals, which aren't counted, often outweigh it.", "The isomer shift is against Ir metal, from the density at the nucleus by a straight line that is fitted to the measured shifts of 7 sites. So few sites make the known error itself unsure, and five of them are complex ions, which we calculated in salts of our own choice."]}, "run_times": {"this_property": ["r²SCAN single point with electric field gradients (10 atoms, 2,250 k-points): 3.0 min on 4 vCPUs (Intel Xeon).", "r²SCAN single point with electric field gradients on a coarser k-mesh as a check (10 atoms, 968 k-points): 49 s on 4 vCPUs (Intel Xeon).", "r²SCAN single point (10 atoms, 486 k-points): 56 s on 4 vCPUs (AMD EPYC).", "Together these used 19 vCPU-minutes."]}}